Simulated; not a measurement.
{"formula": "MnS", "space_group": "F-43m", "property": "relaxed structure and ground state", "method": {"name": "optB86b-vdW", "program": "VASP 6.6.1", "in_general": "The crystal is relaxed with density functional theory in VASP, a plane-wave PAW code, using optB86b-vdW, a nonlocal van der Waals functional, with spin. DFT starts from a learned potential's guess (PET-MAD or PET-OMat) where that lies near the starting structure, and from the starting structure too where the guess goes far. A few collinear magnetic orders are tried wherever a moment survives, and the relaxation keeps the starting symmetry unless such an order lowers it. All this is at 0 K, for perfectly ordered crystals, without zero-point energy, spin–orbit coupling or a Hubbard U. VASP gives the energies, forces and stresses, and our own optimiser moves the atoms and the cell, with the stress corrected for the finite cutoff.", "caveats": ["This functional's exchange is a GGA's, which makes a magnetic insulator's gap far too narrow, or closes it. In our test rev-vdW-DF2 gave NiCl₂ 1.0 eV, where HSE06 gave 4.2."]}, "notes": ["This functional's exchange is a GGA's, which makes a magnetic insulator's gap far too narrow, or closes it. In our test rev-vdW-DF2 gave NiCl₂ 1.0 eV, where HSE06 gave 4.2."], "structure": {"cell": {"a": 5.434}, "sites": [["Mn", "4a", 0, 0, 0], ["S", "4c", 0.25, 0.25, 0.25]], "relaxed_in": "optB86b-vdW", "starting_structure": "a measured one from the Crystallography Open Database", "before_relaxation": {"space_group": "F-43m", "cell": {"a": 5.6}, "sites": [["Mn", "4a", 0, 0, 0], ["S", "4c", 0.25, 0.25, 0.25]]}}, "values": {"volume_Å3_per_atom": 20.05, "density_g_per_cm3": 3.6, "formation_energy_eV_per_atom": -0.646, "band_gap_eV": 0.98, "least_direct_gap_eV": 1.22, "magnetic_order": "antiferromagnetic", "net_spin_moment_μB_per_formula_unit": 0.0, "largest_atomic_spin_moment_μB": 3.78}, "measured": ["Measured at an unlisted temperature: a = 5.600 Å (Wyckoff, Crystal Structures, volume 1, 1963; COD 9008854). The relaxed volume is 8.6% smaller."], "notes_on_the_results": {"notes": ["Relaxed MnS: space group F-43m, 2 atoms in the primitive cell, 20.05 Å³ per atom, 3.60 g/cm³", "Neighbours: Mn has 4 S at 2.35 Å [MnS₄ tetrahedron]. S has 4 Mn at 2.35 Å. The shortest Mn–Mn distance is 3.84 Å.", "Formation energy: −0.646 eV per atom, from antiferromagnetic γ-Mn (space group I4/mmm, not its usual form) and orthorhombic S₈ (space group Fddd).", "Magnetism: antiferromagnetic, with no net moment. Spins are opposed in 2/3 of the Mn–Mn pairs at 3.84 Å and in 1/3 at 5.43 Å. The moments within atomic spheres, whose radii are about 0.4 of each atom's shortest bond and so grow with it, are Mn ±3.78 μB.", "This is the lowest state found from five collinear starts. On the structure relaxed from parallel spins, rougher runs with fewer k-points give the states these energies in meV per Mn, by the share of Mn–Mn pairs that are opposed: this order (2/3 at 3.96 Å and 1/3 at 5.60 Å), −298; 2/3 at 3.96 Å and none at 5.60 Å, −292; 7/12 at 3.96 Å and half at 5.60 Å, −266; half at 3.96 Å and all at 5.60 Å, −228; parallel, 0. With each relaxed and with the full k-points, this state lies 354 meV per Mn below parallel spins. In the list, the state at 0 is a metal.", "This order strains the crystal by up to 1.0%, which is averaged out in the structure above.", "Band gap (optB86b-vdW): 0.98 eV, indirect. The least direct gap is 1.22 eV. That is in the zone of the magnetic cell, which is 4 times as large as the crystal's primitive cell and folds its bands."]}, "run_times": {"this_calculation": ["VASP, optB86b-vdW single point, 10 runs (spin-polarised): from 13 s (2 atoms, 5×5×5 k-mesh, light settings) to 1.9 min (8 atoms, 256 k-points, light settings) on 16 vCPUs, summing to 9.8 min.", "The learned potential PET-OMat, finite-difference Hessian to precondition DFT's relaxation, 5 runs: from 8 s (2 atoms) to 9 s (4 atoms) on 4 vCPUs (AMD EPYC), summing to 44 s.", "VASP, optB86b-vdW relaxation, 5 runs (spin-polarised): from 59 s (2 atoms, 1,024 k-points, 3 steps) to 4.2 min (8 atoms, 32 k-points, 4 steps) on 16 vCPUs, summing to 11 min.", "VASP, optB86b-vdW single point with band energies (8 atoms, 128 k-points, bands at 91 k-points, spin-polarised): 3.1 min on 16 vCPUs (Intel Xeon).", "Together these used 6.3 vCPU-hours."]}}